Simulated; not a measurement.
{"formula": "BaZr(BO3)2", "space_group": "R-3", "property": "dielectric response", "method": {"name": "r²SCAN perturbation theory, at 0 K", "program": "dft", "known_error": "In our tests against measurements, in r²SCAN, electronic permittivities under 5, in transition metals' compounds, were typically 10% off (4 crystals), and static ones under 20 were 4% off (85, mostly measured at room temperature)."}, "notes": ["The indices and the reflectance, at normal incidence, hold well below the gap and above the vibrations, and the polarisability is by Clausius and Mossotti's relation. A single permittivity is a mean over directions, and the single index and the reflectance follow from the mean electronic permittivity. The principal indices are listed lowest first, and the birefringence is their spread.", "Tensors have x along a and y in the plane of a and b, and a Born tensor is that of the atom at its site's listed position, with a row for each direction of the field.", "The listed frequencies are harmonic, at Γ and transverse, with each degenerate set given once. Stability away from Γ wasn't calculated.", "The remaining notes are on the crystal's structure and ground state.", "The gap in r²SCAN is typically 20 to 30% too narrow, by our tests."], "values": {"static_permittivity": 13.5, "electronic_permittivity": 3.28, "ionic_permittivity": 10.2, "refractive_index": 1.81, "principal_refractive_indices": [1.711, 1.857, 1.857], "birefringence": 0.146, "reflectance_below_the_gap": 0.083, "electronic_polarisability_Å3_per_formula_unit": 13.5, "static_permittivity_tensor": [[13.1, 0, 0], [0, 13.1, 0], [0, 0, 14.2]], "electronic_permittivity_tensor": [[3.45, 0, 0], [0, 3.45, 0], [0, 0, 2.93]], "born_charges_e": [{"site": "Ba", "mean": 2.76, "tensor": [[2.69, -0.03, 0], [0.03, 2.69, 0], [0, 0, 2.91]]}, {"site": "Zr", "mean": 5.24, "tensor": [[5.51, -0.3, 0], [0.3, 5.51, 0], [0, 0, 4.7]]}, {"site": "B", "mean": 2.43, "tensor": [[3.35, 0.19, 0], [-0.19, 3.35, 0], [0, 0, 0.6]]}, {"site": "O", "mean": -2.15, "tensor": [[-2.86, -0.8, -0.76], [-0.78, -2.11, -0.17], [-0.54, -0.01, -1.47]]}], "infrared_active_frequencies_cm-1": [75, 93, 192, 212, 307, 334, 607, 719, 993, 1232], "permittivity_that_each_adds": [2.83, 2.25, 0.17, 0.33, 3.19, 0.64, 0.06, 0.09, 0.02, 0.62], "other_optical_frequencies_cm-1": [138, 149, 369, 377, 624, 741, 1022, 1254], "highest_polar_longitudinal_frequency_cm-1": 1401}, "measured": ["Measured on BaZr(BO3)2 (phase not stated): static permittivity 7 (ceramic, commercial LTCC product)."], "structure": {"cell": {"a": 5.182, "c": 16.957}, "sites": [["Ba", "3a", 0, 0, 0], ["Zr", "3b", 0, 0, 0.5], ["B", "6c", 0, 0, 0.2384], ["O", "18f", 0.0345, 0.4619, 0.9066]], "relaxed_in": "r²SCAN", "starting_structure": "a calculated one from the Alexandria database"}, "ground_state": {"method": "r²SCAN", "program": "dft", "energy_above_hull_meV_per_atom": 0, "magnetic_order": "none"}, "notes_on_the_results": {"notes": ["Of the 10.2 that the ions add to the mean permittivity, 3.19 comes from the vibration at 307 cm⁻¹ (kinetic energy 61% O and 37% Zr), 2.83 from that at 75 cm⁻¹ (47% O and 44% Ba) and 2.25 from that at 93 cm⁻¹ (58% Ba, 21% O and 17% Zr). The polar vibrations' mean frequency, weighted by what each adds and taken over inverse squares, is 112 cm⁻¹.", "The lowest optical vibration's kinetic energy is 47% O and 44% Ba, and the highest one's 74% B and 26% O.", "The structure's symmetry forbids piezoelectricity."]}, "run_times": {"this_property": ["r²SCAN DFPT Γ-point phonons, permittivity and Born charges with their ground state (10 atoms, 81 k-points, further k-points of its own for the field's response): 11 s on 16 vCPUs (AMD EPYC)."]}}